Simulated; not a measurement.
{"formula": "Ag3Cr(NH3)6(CN)6·2H2O", "space_group": "P-1", "property": "phonon spectrum", "method": {"name": "harmonic phonons by finite displacements in r²SCAN+rVV10", "program": "The DFT code for the forces and phonopy 4.13 for the interpolation, with our own scripts for the force constants and sums", "known_error": "In our tests of r²SCAN on magnetic insulators, mostly with a U, the highest optical frequency at Γ, without any longitudinal shift, was typically 1% from the measured one and at worst 35% (17 crystals), and the entropy, which lacks the spins' part, up to 22% too low (4)."}, "notes": ["The force constants are from frozen waves at 8 distinct wavevectors, on a superlattice that is at least 13 Å across.", "The LO–TO splitting is from Born charges and ε∞ found by perturbation theory with PBEsol+U, on the crystal as relaxed in PBEsol+U, with a U of 2.8 eV on Cr, so the longitudinal modes and the highest frequency are less sure than the rest.", "The optical frequencies at Γ are without the shift of the longitudinal modes.", "The sums over the modes are given whether or not the crystal survives to each temperature, and leave out anharmonicity, thermal expansion and the spins' part.", "The low modes, which move whole molecules or free atoms against one another, weren't tested against measurement.", "An instability between the calculated wavevectors could be missed, as could a weak one to a uniform strain.", "The Debye temperature is that of a Debye spectrum with the same mean frequency, and can lie far from the usual one, which rests on the sound waves.", "The dispersion's lines are in the reciprocal axes of the conventional cell, and run from Γ up to the wave that doubles the primitive cell. A point with * is interpolated, which is least sure for the lowest branches, and can make a real mode imaginary. At ζ = 0 the longitudinal modes have their shift for that direction. Only the lowest and the highest modes are listed, and … stands for the rest.", "Wavevectors q are in the reciprocal axes of the conventional cell.", "The remaining notes are on the crystal's structure and ground state.", "Without a U, the gap in r²SCAN+rVV10 of a compound with moments on an open d shell can be several times too narrow.", "r²SCAN+rVV10 can choose the wrong magnetic order, or give one to a crystal that really has none."], "caution": "The crystal's structure or ground state is in some doubt; see the notes after the results.", "values": {"has_imaginary_modes": false, "highest_frequency_cm-1": 3766, "optical_frequencies_at_gamma_cm-1": [35, 35, 41, 48, 50, 51, 53, 71, 74, 80, 89, 91, 100, 102, 102, 110, 119, 123, 132, 141, 144, 147, 151, 155, 166, 171, 173, 178, 184, 189, 194, 210, 211, 226, 227, 230, 231, 237, 244, 254, 256, 258, 259, 265, 267, 269, 273, 275, 282, 285, 303, 306, 309, 319, 321, 324, 334, 359, 362, 366, 377, 395, 397, 404, 418, 427, 429, 459, 461, 466, 471, 478, 488, 646, 676, 684, 704, 723, 732, 764, 778, 781, 790, 796, 802, 821, 855, 1302, 1311, 1318, 1323, 1336, 1364, 1604, 1606, 1611, 1614, 1632, 1633, 1633, 1640, 1641, 1647, 1653, 1658, 1664, 1674, 2178, 2180, 2181, 2188, 2191, 2193, 3317, 3318, 3336, 3338, 3357, 3363, 3405, 3406, 3432, 3434, 3439, 3442, 3466, 3468, 3477, 3478, 3497, 3498, 3518, 3519, 3759, 3761], "highest_longitudinal_frequency_at_gamma_cm-1": 3766, "frequencies_at_zone_boundary_cm-1": {"q = (0, 1/2, 1/2)": [21, 24, 36, 38, 43, 46, 47, 52, 64, 68, 72, 74, 81, 90, 96, 99, 107, 110, 111, 123, 125, 127, 134, 136, 138, 151, 154, 161, 169, 171, 178, 180, 187, 194, 210, 212, 220, 223, 232, 236, 243, 250, 253, 254, 258, 261, 264, 266, 269, 270, 275, 285, 290, 305, 305, 309, 320, 322, 323, 336, 361, 361, 367, 387, 396, 397, 403, 421, 425, 429, 466, 467, 468, 473, 477, 487, 647, 679, 684, 704, 726, 744, 765, 766, 782, 790, 801, 806, 829, 848, 1301, 1317, 1321, 1322, 1335, 1368, 1607, 1608, 1610, 1611, 1626, 1630, 1631, 1642, 1644, 1650, 1653, 1661, 1667, 1673, 2179, 2181, 2181, 2188, 2191, 2193, 3317, 3322, 3335, 3341, 3357, 3364, 3405, 3408, 3435, 3436, 3440, 3442, 3465, 3470, 3477, 3482, 3497, 3497, 3517, 3520, 3760, 3762], "q = (0, 1/2, 0)": [23, 28, 36, 36, 44, 45, 49, 51, 61, 65, 72, 81, 81, 92, 94, 100, 107, 108, 118, 120, 120, 128, 134, 138, 140, 149, 157, 161, 167, 169, 179, 181, 189, 195, 210, 212, 218, 222, 234, 238, 244, 251, 252, 252, 259, 260, 262, 267, 269, 274, 277, 282, 294, 301, 303, 314, 320, 320, 325, 334, 359, 362, 369, 376, 394, 397, 405, 420, 427, 429, 461, 466, 471, 477, 478, 488, 647, 679, 684, 704, 726, 744, 766, 766, 783, 790, 800, 805, 835, 849, 1301, 1310, 1319, 1328, 1338, 1365, 1606, 1608, 1611, 1611, 1625, 1632, 1632, 1641, 1642, 1650, 1654, 1660, 1667, 1672, 2179, 2181, 2181, 2188, 2191, 2193, 3318, 3322, 3336, 3339, 3356, 3364, 3405, 3406, 3434, 3435, 3441, 3444, 3465, 3470, 3477, 3478, 3497, 3498, 3517, 3520, 3760, 3760], "q = (0, 0, 1/2)": [23, 27, 30, 31, 38, 42, 46, 48, 51, 51, 64, 74, 77, 88, 92, 93, 108, 109, 117, 120, 132, 136, 140, 141, 148, 152, 154, 164, 171, 172, 176, 181, 190, 195, 210, 213, 226, 226, 228, 232, 237, 246, 246, 256, 259, 262, 267, 270, 270, 273, 280, 280, 283, 301, 306, 312, 321, 322, 322, 336, 360, 362, 367, 390, 397, 400, 402, 418, 427, 429, 457, 463, 466, 471, 478, 488, 646, 676, 684, 704, 723, 732, 764, 778, 781, 796, 802, 803, 821, 856, 1302, 1312, 1319, 1322, 1338, 1366, 1605, 1606, 1611, 1614, 1630, 1633, 1635, 1640, 1643, 1646, 1653, 1658, 1664, 1674, 2178, 2180, 2185, 2188, 2191, 2193, 3317, 3318, 3336, 3339, 3358, 3364, 3404, 3415, 3433, 3434, 3440, 3443, 3466, 3468, 3477, 3487, 3497, 3497, 3518, 3521, 3759, 3763], "q = (1/2, 0, 0)": [27, 32, 33, 37, 40, 42, 49, 53, 64, 67, 70, 82, 87, 88, 93, 103, 103, 112, 116, 125, 128, 133, 135, 138, 149, 149, 153, 154, 168, 169, 179, 186, 193, 200, 206, 211, 225, 228, 229, 230, 245, 252, 255, 259, 260, 260, 266, 266, 270, 271, 277, 282, 282, 297, 303, 309, 319, 321, 326, 337, 355, 360, 367, 378, 396, 397, 404, 418, 429, 430, 460, 464, 467, 472, 478, 488, 647, 677, 687, 704, 722, 731, 767, 780, 786, 788, 799, 801, 820, 849, 1307, 1318, 1322, 1325, 1338, 1354, 1602, 1610, 1614, 1616, 1630, 1631, 1634, 1639, 1641, 1646, 1652, 1659, 1660, 1669, 2178, 2180, 2181, 2188, 2192, 2192, 3318, 3318, 3336, 3338, 3357, 3366, 3405, 3407, 3432, 3434, 3440, 3441, 3466, 3470, 3477, 3477, 3498, 3498, 3517, 3519, 3760, 3761], "q = (1/2, 1/2, 1/2)": [28, 32, 37, 38, 43, 43, 47, 50, 60, 63, 67, 76, 78, 84, 85, 95, 100, 109, 117, 123, 130, 133, 138, 141, 146, 158, 159, 161, 171, 171, 177, 178, 191, 195, 211, 212, 221, 230, 236, 239, 244, 250, 251, 257, 258, 261, 265, 268, 269, 273, 278, 279, 289, 291, 302, 309, 319, 322, 328, 336, 355, 363, 364, 386, 395, 399, 403, 420, 423, 430, 463, 463, 468, 472, 477, 487, 649, 680, 686, 704, 725, 742, 758, 770, 784, 794, 800, 804, 825, 845, 1307, 1316, 1323, 1325, 1341, 1356, 1600, 1608, 1616, 1618, 1622, 1630, 1633, 1640, 1644, 1651, 1654, 1659, 1663, 1666, 2179, 2180, 2181, 2188, 2192, 2192, 3316, 3321, 3335, 3339, 3356, 3367, 3406, 3407, 3433, 3436, 3439, 3442, 3466, 3469, 3477, 3478, 3497, 3498, 3517, 3519, 3760, 3761], "q = (1/2, 1/2, 0)": [29, 31, 35, 37, 40, 43, 44, 52, 56, 59, 69, 70, 82, 84, 100, 102, 104, 108, 110, 120, 127, 136, 138, 145, 147, 149, 159, 162, 172, 172, 179, 179, 196, 197, 210, 213, 218, 233, 233, 236, 239, 252, 253, 256, 258, 258, 262, 269, 271, 273, 280, 280, 292, 292, 301, 305, 318, 321, 325, 336, 358, 362, 369, 374, 395, 397, 405, 419, 427, 430, 461, 464, 471, 472, 478, 488, 649, 680, 686, 704, 725, 742, 758, 770, 784, 794, 799, 807, 825, 845, 1304, 1320, 1325, 1325, 1341, 1351, 1600, 1607, 1616, 1617, 1623, 1630, 1634, 1640, 1644, 1651, 1652, 1658, 1663, 1666, 2179, 2180, 2181, 2188, 2191, 2192, 3316, 3321, 3336, 3338, 3356, 3366, 3406, 3406, 3432, 3436, 3441, 3442, 3466, 3469, 3477, 3478, 3498, 3498, 3517, 3519, 3760, 3760], "q = (1/2, 0, 1/2)": [30, 31, 37, 37, 42, 44, 45, 49, 63, 67, 73, 73, 85, 93, 98, 100, 101, 112, 118, 125, 132, 134, 135, 135, 144, 149, 154, 154, 169, 170, 181, 184, 190, 204, 205, 210, 224, 224, 232, 233, 244, 246, 251, 257, 257, 261, 266, 267, 268, 275, 278, 281, 289, 300, 302, 305, 320, 322, 329, 337, 357, 363, 366, 383, 394, 400, 403, 418, 426, 430, 460, 462, 467, 472, 479, 488, 647, 677, 687, 704, 722, 731, 766, 780, 786, 792, 799, 799, 820, 848, 1304, 1316, 1322, 1325, 1338, 1357, 1603, 1609, 1613, 1615, 1627, 1631, 1635, 1639, 1643, 1646, 1653, 1659, 1662, 1668, 2178, 2180, 2182, 2188, 2192, 2192, 3318, 3318, 3336, 3338, 3356, 3367, 3406, 3407, 3431, 3434, 3441, 3441, 3466, 3469, 3477, 3478, 3498, 3499, 3517, 3520, 3760, 3762]}, "dispersion_cm-1": {"(ζ, 0, 0)": {"ζ = 0": [0, 0, 0, 35, 38, 42, 48, 50, 51, 54, 71, 74, 80, 91, 95, 100, 102, "…", 3500, 3518, 3520, 3759, 3762], "ζ = 1/4*": [18, 21, 30, 36, 39, 45, 49, 50, 59, 64, 71, 74, 78, 91, 92, "…", 3499, 3517, 3520, 3759, 3762], "ζ = 1/2": [27, 32, 33, 37, 40, 43, 49, 53, 64, 67, 70, 82, 87, 87, 93, "…", 3498, 3517, 3519, 3760, 3761]}, "(0, ζ, 0)": {"ζ = 0": [0, 0, 0, 35, 36, 42, 48, 51, 51, 53, 71, 74, 80, 89, 91, 100, 102, "…", 3498, 3518, 3526, 3759, 3761], "ζ = 1/4*": [18, 21, 28, 35, 42, 44, 49, 51, 55, 64, 73, 75, 79, 89, 92, "…", 3498, 3517, 3523, 3759, 3761], "ζ = 1/2": [23, 28, 36, 36, 44, 45, 49, 51, 61, 65, 72, 81, 81, 92, 94, "…", 3498, 3517, 3520, 3760, 3760]}, "(0, 0, ζ)": {"ζ = 0": [0, 0, 0, 35, 36, 41, 48, 51, 52, 54, 71, 74, 82, 90, 91, 100, 102, "…", 3498, 3518, 3525, 3759, 3765], "ζ = 1/4*": [12, 16, 31, 35, 35, 41, 47, 48, 50, 51, 67, 74, 81, 89, 92, "…", 3497, 3517, 3523, 3759, 3764], "ζ = 1/2": [23, 27, 30, 31, 38, 42, 46, 49, 51, 51, 63, 74, 77, 88, 93, "…", 3497, 3518, 3521, 3759, 3763]}}, "density_of_states": {"bin_width_cm-1": 200, "percent_of_modes": [24, 23, 7, 8, 2, 0, 4, 0, 10, 0, 4, 0, 0, 0, 0, 0, 4, 10, 1]}, "mean_frequency_cm-1": 1072, "mean_frequency_by_element_cm-1": {"Ag": 88, "Cr": 297, "C": 623, "O": 336, "N": 546, "H": 1719}, "debye_temperature_of_the_mean_frequency_K": 2057, "widest_gap_cm-1": 1122, "branch_groups": [{"branches": 60, "range_cm-1": [0, 337], "kinetic_energy_percent": {"N": 37, "C": 21, "H": 17, "Ag": 14}}, {"branches": 10, "range_cm-1": [355, 430], "kinetic_energy_percent": {"N": 46, "C": 23, "H": 21}}, {"branches": 5, "range_cm-1": [457, 479], "kinetic_energy_percent": {"H": 47, "N": 38, "Cr": 13}}, {"branches": 1, "range_cm-1": [487, 488], "kinetic_energy_percent": {"N": 51, "Cr": 31, "H": 17}}, {"branches": 1, "range_cm-1": [646, 649], "kinetic_energy_percent": {"H": 89, "N": 11}}, {"branches": 2, "range_cm-1": [676, 687], "kinetic_energy_percent": {"H": 89, "N": 11}}, {"branches": 1, "range_cm-1": [704, 708], "kinetic_energy_percent": {"H": 87, "N": 13}}, {"branches": 2, "range_cm-1": [722, 744], "kinetic_energy_percent": {"H": 86, "N": 13}}, {"branches": 6, "range_cm-1": [758, 807], "kinetic_energy_percent": {"H": 87, "N": 11}}, {"branches": 1, "range_cm-1": [820, 835], "kinetic_energy_percent": {"H": 89}}, {"branches": 1, "range_cm-1": [845, 856], "kinetic_energy_percent": {"H": 91}}, {"branches": 5, "range_cm-1": [1301, 1341], "kinetic_energy_percent": {"H": 85, "N": 14}}, {"branches": 1, "range_cm-1": [1351, 1368], "kinetic_energy_percent": {"H": 88, "N": 12}}, {"branches": 14, "range_cm-1": [1600, 1674], "kinetic_energy_percent": {"H": 95}}, {"branches": 6, "range_cm-1": [2178, 2194], "kinetic_energy_percent": {"C": 56, "N": 44}}, {"branches": 2, "range_cm-1": [3316, 3322], "kinetic_energy_percent": {"H": 96}}, {"branches": 2, "range_cm-1": [3335, 3341], "kinetic_energy_percent": {"H": 97}}, {"branches": 2, "range_cm-1": [3356, 3367], "kinetic_energy_percent": {"H": 97}}, {"branches": 2, "range_cm-1": [3403, 3418], "kinetic_energy_percent": {"H": 94}}, {"branches": 4, "range_cm-1": [3431, 3447], "kinetic_energy_percent": {"H": 93}}, {"branches": 4, "range_cm-1": [3465, 3489], "kinetic_energy_percent": {"H": 93}}, {"branches": 2, "range_cm-1": [3497, 3500], "kinetic_energy_percent": {"H": 92}}, {"branches": 2, "range_cm-1": [3517, 3532], "kinetic_energy_percent": {"H": 92}}, {"branches": 2, "range_cm-1": [3759, 3766], "kinetic_energy_percent": {"H": 94}}], "zero_point_energy_meV_per_atom": 199.4, "vibrational_free_energy_meV_per_atom": {"50 K": 199, "100 K": 197, "200 K": 188, "298 K": 173, "600 K": 103, "1000 K": -31}, "vibrational_entropy_J_per_K_mol_atoms": {"50 K": 2.3, "100 K": 5.7, "200 K": 11.9, "298 K": 16.8, "600 K": 27.2, "1000 K": 36.5}, "isochoric_heat_capacity_J_per_K_mol_atoms": {"50 K": 3.3, "100 K": 6.8, "200 K": 11.0, "298 K": 13.2, "600 K": 16.8, "1000 K": 19.5}, "isochoric_specific_heat_at_298_K_J_per_g_K": 0.907, "mean_on_site_force_constant_N_per_m": {"Ag": 126, "Cr": 408, "C": 675, "O": 555, "N": 730, "H": 270}, "rms_displacement_along_one_axis_at_298_K_Å": {"Ag": 0.208, "Cr": 0.135, "C": 0.184, "O": 0.194, "N": 0.186, "H": 0.25}, "rms_displacement_along_one_axis_at_0_K_Å": {"Ag": 0.059, "Cr": 0.048, "C": 0.079, "O": 0.086, "N": 0.081, "H": 0.159}, "rms_displacement_by_axis_at_298_K_Å": {"Ag": {"a": 0.208, "b": 0.225, "c": 0.191}, "Cr": {"a": 0.137, "b": 0.123, "c": 0.148}, "C": {"a": 0.18, "b": 0.195, "c": 0.181}, "O": {"a": 0.213, "b": 0.176, "c": 0.194}, "N": {"a": 0.192, "b": 0.181, "c": 0.187}, "H": {"a": 0.253, "b": 0.242, "c": 0.255}}}, "structure": {"cell": {"a": 6.945, "b": 7.824, "c": 8.831, "alpha": 88.46, "beta": 88.83, "gamma": 74.87}, "sites": [["Ag", "1a", 0, 0, 0], ["Ag", "2i", 0.4431, 0.8051, 0.9742], ["Cr", "1g", 0, 0.5, 0.5], ["C", "2i", 0.0883, 0.2167, 0.0622], ["C", "2i", 0.3846, 0.9349, 0.7686], ["C", "2i", 0.4654, 0.6737, 0.1798], ["O", "2i", 0.1551, 0.9798, 0.3758], ["N", "2i", 0.0138, 0.3514, 0.7007], ["N", "2i", 0.1487, 0.334, 0.1005], ["N", "2i", 0.1453, 0.6677, 0.6002], ["N", "2i", 0.2721, 0.3415, 0.429], ["N", "2i", 0.3458, 0.0041, 0.6508], ["N", "2i", 0.4765, 0.605, 0.299], ["H", "2i", 0.0627, 0.5726, 0.2137], ["H", "2i", 0.0516, 0.7879, 0.6276], ["H", "2i", 0.0433, 0.7555, 0.3105], ["H", "2i", 0.1563, 0.3016, 0.7369], ["H", "2i", 0.2507, 0.6937, 0.5277], ["H", "2i", 0.2576, 0.2889, 0.3267], ["H", "2i", 0.2199, 0.9883, 0.4721], ["H", "2i", 0.2194, 0.6135, 0.6954], ["H", "2i", 0.3342, 0.2393, 0.5015], ["H", "2i", 0.2643, 0.9555, 0.3032], ["H", "2i", 0.3724, 0.4153, 0.4106]], "relaxed_in": "r²SCAN+rVV10", "starting_structure": "a calculated one from the Materials Cloud three-dimensional crystals database, as copied in the data set Massive Atomic Diversity"}, "ground_state": {"method": "r²SCAN+rVV10", "program": "dft", "energy_above_hull_meV_per_atom": 151, "magnetic_order": "ferromagnetic", "kind_of_order_is_decided_in_this_method": false}, "notes_on_the_results": {"notes": ["The zone's boundary is listed only where a wave doubles the cell. The softest mode there has 90% of its kinetic energy on Ag. Ag moves furthest.", "The forces are those of its calculated ferromagnetic order at 0 K.", "The remaining notes are on the crystal's structure and ground state.", "The crystal's relaxation moved far from the starting structure.", "The magnetic order is undecided, since the lowest states are too close to rank with confidence."]}, "run_times": {"this_property": ["r²SCAN+rVV10 single point, 640 runs (spin-polarised): from 24 s (46 atoms, 4×4×4 k-mesh) to 9.7 min (92 atoms, 32 k-points) on 16 vCPUs, summing to 21 h.", "PBEsol+U single point (46 atoms, 24 k-points, spin-polarised): 16 s on 16 vCPUs (Intel Xeon).", "PBEsol+U relaxation, 3 runs (46 atoms, spin-polarised): from 23 s (24 k-points, 2 steps) to 87 s (24 k-points, 15 steps) on 16 vCPUs (Intel Xeon), summing to 2.6 min.", "PBEsol+U single point with band energies, 3 runs (46 atoms, 80 k-points, spin-polarised): from 43 s (bands at 60 k-points) to 69 s (bands at 107 k-points) on 16 vCPUs, summing to 2.7 min.", "PBEsol+U DFPT permittivity and Born charges with their ground state (46 atoms, 36 k-points, further k-points of its own for the field's response, spin-polarised): 3.5 min on 16 vCPUs (Intel Xeon).", "phonopy, phonon spectrum and thermal properties from given force constants (46 atoms): 74 s on 4 vCPUs (Intel Xeon).", "phonopy, phonon density of states from given force constants (46 atoms): 18 s on 4 vCPUs (Intel Xeon).", "phonopy, phonon dispersion from given force constants (46 atoms): 4 s on 4 vCPUs (Intel Xeon).", "Together these used 334 vCPU-hours."]}}